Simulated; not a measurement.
{"formula": "Dy3S2Cl5", "space_group": "Pnma", "property": "lattice thermal conductivity", "of": {"temperature_K": 600}, "method": {"name": "the phonons' Boltzmann equation with three-phonon, four-phonon and isotope scattering, and wave-like tunnelling between branches, on forces from r²SCAN", "program": "Our DFT code, phono3py 4.13 and FourPhonon 1.3, with our own scripts for the force constants", "known_error": "In our tests near 300 K, some in PBEsol, crystals that were too anharmonic for this method or had imaginary modes came out at 0.3 to 4 times the measured value."}, "notes": ["The crystal is taken as perfectly ordered, and any mixing of its elements on one kind of site, as in a solid solution, would usually lower the conductivity, and greatly if their masses differ widely.", "An element's sites are numbered in the order in which the structure lists them.", "Wavevectors q are in the reciprocal axes of the conventional cell.", "Our tests of these vibrations against measurement had no crystal with a partly filled 4f shell in the core.", "The remaining notes are on the crystal's structure and ground state.", "Dy is calculated as trivalent, with its 4f electrons held in the core, so their moment and levels are left out. Its PAW file is pslibrary's, regenerated with an added f projector that was set by agreement with VASP.", "The gap in r²SCAN is usually too narrow, but the 4f levels that are left out, above all Pr's and Tb's, can really lie inside a wide gap, and make the real one narrower still."], "caution": "Some of these results are doubtful; see the notes after them.", "values": {"conductivity_W_per_m_K": null}, "structure": {"cell": {"a": 6.793, "b": 21.653, "c": 6.339}, "sites": [["Dy", "4c", 0.0395, 0.25, 0.0506], ["Dy", "8d", 0.1221, 0.0975, 0.4507], ["S", "8d", 0.1693, 0.6721, 0.6899], ["Cl", "4c", 0.1857, 0.25, 0.6549], ["Cl", "8d", 0.0371, 0.6166, 0.1643], ["Cl", "8d", 0.1695, 0.5196, 0.6748]], "relaxed_in": "r²SCAN", "starting_structure": "a calculated one from the Materials Project"}, "ground_state": {"method": "r²SCAN", "program": "our DFT code", "energy_above_hull_meV_per_atom": 6, "magnetic_order_without_4f_moments": "none"}, "notes_on_the_results": {"notes": ["The conductivity isn't settled, since at 600 K the calculated widths of its phonons are on average 8.1% of their frequencies, and we trust this perturbation theory only up to 8%. The fitted force constants give no imaginary phonon.", "The solution itself came to 0.61 W/(m K), as a mean over directions. That and the figures below may be far off, and count as no values. In our tests, crystals that were too anharmonic mostly came out at 0.4 to 0.9 times their measured conductivities, but CuI at 4 times. The force constants were fitted to the forces in 36 randomly displaced supercells, with Born charges found by perturbation theory in our DFT code with r²SCAN.", "By direction, the solution came to 0.74 W/(m K) along a, 0.49 along b and 0.60 along c.", "The heat capacity is 1.75 MJ/(m³ K). In displacements as large as classical thermal motion's, the cubic forces are 25% of the harmonic ones. The strongest bonds set that figure, which says little of a loosely held atom. Over all the modes, most of which carry little heat, the phonons' widths are on average 8.1% of their frequencies. Four-phonon collisions make 24% of the scattering of those that carry the heat.", "Half of the heat is carried by phonons below 38 cm⁻¹, and nine tenths below 141, in a spectrum that reaches 339. Half is carried by free paths of over 3.9 nm, in modes that hold 0.81% of the heat capacity. Half is carried by phonons that are faster than 1.9 km/s, and half by those that live longer than 2.1 ps. These medians follow whichever modes still carry the heat, so more scattering can raise them.", "By frequency, in steps of 25 cm⁻¹ from zero, the shares of the heat are 20, 43, 15, 8, 3, 2, 1, 0, 2 and 2%, with 5% above 250. By branch, counted from the lowest at each wavevector, the first 6 carry 10, 18, 9, 17, 4 and 3%, and the other 114 together 40%.", "These are the 8 modes with the largest shares of the heat on this mesh of 105 wavevectors, each with its number of equivalent wavevectors, its frequency, speed and lifetime, and their joint share: branch 4 at q = (0, 0, 1/7), ×2, 30 cm⁻¹, 3.8 km/s, 11 ps, 8.2%; branch 2 at q = (1/5, 0, 1/7), ×4, 28 cm⁻¹, 2.3 km/s, 10.0 ps, 5.3%; branch 2 at q = (0, 0, 1/7), ×2, 21 cm⁻¹, 2.8 km/s, 11 ps, 4.4%; branch 7 at q = (1/5, 0, 0), ×2, 45 cm⁻¹, 4.1 km/s, 2.4 ps, 2.9%; branch 1 at q = (1/5, 0, 0), ×2, 22 cm⁻¹, 2.1 km/s, 7.0 ps, 2.3%; branch 1 at q = (1/5, 1/3, 0), ×4, 24 cm⁻¹, 2.0 km/s, 4.6 ps, 2.2%; branch 2 at q = (1/5, 1/3, 0), ×4, 27 cm⁻¹, 2.5 km/s, 3.0 ps, 2.2%; branch 3 at q = (0, 1/3, 1/7), ×4, 24 cm⁻¹, 2.3 km/s, 4.8 ps, 2.1%. The modes nearest Γ also stand for the longer waves that the mesh misses, so their shares, and those of the lowest frequencies, depend on the mesh. The four-phonon rates are sampled at random, so the lifetime and share of a mode that is scattered mostly that way can be far off.", "It would be 19% higher without four-phonon scattering, 1% higher with one isotope of each element, and the same by relaxation times, which treat every collision as resisting the flow. Tunnelling between modes gives 51% of it, or 0.31 W/(m K), which is left out of the shares of the heat above. Our own correction for the longest sound waves, which phono3py's mesh samples poorly, gives 9% of the conductivity. In grains of 100 nm, whose walls scatter every phonon, it is 0.58 W/(m K), or 95% as much. That includes 0.31 W/(m K) of tunnelling, which was calculated again with the walls' scattering added to the modes' widths. Of the heat in those grains, tunnelling aside, half is carried below 41 cm⁻¹ and nine tenths below 155, and the lowest three branches carry 35%. With tunnelling, the conductivity within such a grain is 0.71 W/(m K) along a, 0.49 along b and 0.55 along c. Tunnelling isn't calculated again for the mean values without four-phonon scattering and with one isotope of each element, but is held at 0.31 W/(m K).", "By the fitted force constants, the lowest optical mode at Γ is 8 cm⁻¹, with 64% of its kinetic energy on Dy (57% on Dy2) and 33% on Cl (21% on Cl3); and the lowest mode of the waves that double the cell, at q = (0, 1/2, 0), is 7 cm⁻¹, moving the atoms mostly along c, with 66% of its kinetic energy on Dy (49% on Dy2 and 16% on Dy1) and 28% on Cl (14% on Cl3). Under 40 cm⁻¹ the fit can be off by tens of cm⁻¹, and can hide a weak instability. A mode can be low because its atoms are heavy, so these shares needn't show which atom is held most loosely.", "At 600 K its phonons are strongly damped. Heat then also shifts their frequencies, which is left out, and can change the value by a third or more. The 4f levels of Dy, which scatter phonons and hold heat in a real crystal, are left out.", "In its harmonic spectrum, by frozen waves, a mode at Γ or on the zone's boundary is too soft, beside the calculation's noise, to be sure of its frequency or that it's real."]}, "run_times": {"this_property": ["Drawing of randomly displaced supercells: 3 s on 4 vCPUs (AMD EPYC).", "Our DFT code, r²SCAN single point, 40 runs: from 11 s (120 atoms, 2 k-points) to 83 s (200 atoms, 3 k-points) on 16 vCPUs, summing to 23 min.", "Our DFT code, r²SCAN DFPT permittivity and Born charges with their ground state (40 atoms, 12 k-points, 72-point k-mesh for the field's response in a reduced basis): 9.2 min on 16 vCPUs (AMD EPYC).", "phono3py and FourPhonon, phonon Boltzmann transport with three-phonon scattering and randomly sampled four-phonon processes, after a fit of force constants to given forces (40 atoms, 105 three-phonon q-points): 8.0 min on 16 vCPUs (Intel Xeon).", "Together these used 11 vCPU-hours."]}}